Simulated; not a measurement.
{"material": "V₃Rh on AlGaAs₂(110)", "family": "metallic compounds on III–V and II–VI semiconductors", "design": {"semiconductor": "AlGaAs2", "face": "(110)", "contact": "V3Rh"}, "name": "V₃Rh on AlGaAs₂(110)", "semiconductor": "AlGaAs2", "semiconductor_face": "(110)", "contact": "V3Rh", "contact_structure": "relaxed from COD 1538188", "contact_space_group": "Pm-3n", "spin": "none, so any magnetic order is left out", "terminating_element": null, "segregated_element": null, "method": "Periodic cells of alternating semiconductor and contact, each with two interfaces and its own orientation of the contact, which takes the strain. The learned potential PET-MAD chose each cell's endings and arrangement. Our DFT code then relaxed all but the semiconductor's middle in r²SCAN (PAW, 480 eV). A barrier joins r²SCAN's Fermi level to the bulk's HSE06 band edges through the electrostatic potential in that middle, with spin–orbit coupling in the valence edge. It and the interface energy are means of the cell's two interfaces. The interface energy is against the bulk semiconductor and the strained contact, whose strain energy is the learned potential's, at the chemical potentials given, which are in the middle of any range that is left free, and against the pure element for any added atoms. That with no reservoir has each cell at the potentials that favour it least, of those that the two crystals allow with the difference between the two mixed elements held as given. A relaxation has settled once its forces are under 0.12 eV/Å and the next step promises under 0.03 eV, or once they are under 0.35 eV/Å and two steps have gained under 0.03 eV.", "check_against_measurements": {"summary": "This method failed its comparison with measurements on such contacts. Against 47 published barriers of cleanly laid contacts on III–V crystals, nearly all pure metals and two on an antimony-covered face, it was 0.30 eV off (root mean square), and 0.19 eV too low on average. The difference between two contacts on one crystal was 0.22 eV off, which is worse than the 0.17 eV of predicting none, though the difference between two semiconductors under one metal did beat that. These compounds, the ordered alloys and interface energies are unchecked. So these values are this method's, and aren't known to be a real contact's.", "properties": {}}, "notes": ["arsenic's chemical potential is against its layers as r²SCAN relaxed them, which lie much further apart than in grey arsenic", "every interface is clean and at 0 K; the search lets the outer 3 to 4 Å of each crystal mix, which for a reactive metal can take up most or all of the contact, as that may be only 11 Å thick", "the search is short and can miss the lowest arrangement, and the barriers have no image lowering or band bending", "the k-mesh is shifted to leave out the zone's centre, so states at a band's very edge aren't sampled; a negative barrier means that the Fermi level lies in the band, and its size is rough", "VASP supplied the band edges' small steps from the k-mesh to the true extrema, and the spin–orbit shift", "the two mixed elements' chemical potentials differ as the energies of formation of AlAs and GaAs do, or as nearly as the contact allows", "AlGaAs₂ is an ordered crystal, which stands for the alloy with equal parts", "a parent compound's calculated gap is 0.2 to 0.4 eV too narrow, so this crystal's is probably narrower than the real alloy's"], "caution": "Some of these results are doubtful; see the notes after them.", "electron_barrier_eV": 0.82, "hole_barrier_eV": 0.92, "hse06_band_gap_eV": 1.74, "interface_energy_J_per_m2": 1.02, "interface_energy_with_no_reservoir_J_per_m2": 1.29, "values_are": "means over the cells", "cells_without_a_result": 0, "barrier_standard_error_eV": 0.19, "barrier_standard_error_is": "from these cells' scatter", "chemical_potentials_against_the_elements_eV": {"Al": -0.79, "Ga": -0.45, "As": -0.45, "V": -0.24, "Rh": -0.73}, "cells": [{"contact_face": "(110)", "contact_strains_percent": [3.6, 3.4], "area_angstrom2": 68.3, "formula": "Al18As39Ga18Rh20V54", "electron_barrier_eV": 0.63, "hole_barrier_eV": 1.11, "interface_energy_J_per_m2": 0.96, "rough_electron_barriers_at_the_semiconductors_upper_and_lower_faces_from_the_field_in_its_middle_eV": [0.41, 0.85], "k_mesh": [4, 4, 1], "largest_force_eV_per_angstrom": 0.104, "relaxation_settled": true, "thickest_mixed_layer_angstrom": 1.5, "contact_atoms": 74, "contact_atoms_over_3.6_angstrom_from_the_semiconductors": 45, "structure_from_the_learned_potential": {"lattice_angstrom": [[4.015, 5.667, 0.0], [-8.029, 5.667, 0.0], [-2.33, 2.519, 39.574]], "species": ["Rh", "Rh", "Rh", "Rh", "V", "V", "V", "V", "V", "V", "V", "V", "V", "V", "V", "Al", "Rh", "Rh", "Rh", "Rh", "As", "Al", "As", "V", "As", "As", "As", "Ga", "As", "Ga", "Ga", "Al", "Al", "Al", "As", "As", "As", "Ga", "As", "Ga", "As", "Ga", "As", "Al", "Al", "Al", "As", "As", "As", "Ga", "As", "Ga", "As", "Ga", "As", "Al", "Al", "Al", "As", "As", "As", "Ga", "As", "Ga", "As", "Ga", "As", "Al", "Al", "Al", "As", "As", "As", "Ga", "As", "Ga", "As", "Ga", "As", "As", "As", "As", "Al", "Al", "Al", "Ga", "Ga", "Ga", "As", "As", "As", "As", "As", "V", "V", "As", "Al", "V", "V", "V", "V", "Rh", "Rh", "Rh", "Rh", "V", "V", "V", "V", "V", "V", "V", "V", "V", "V", "V", "V", "Rh", "Rh", "Rh", "Rh", "V", "V", "V", "V", "V", "V", "V", "V", "V", "V", "V", "V", "Rh", "Rh", "Rh", "Rh", "V", "V", "V", "V", "V", "V", "V", "V", "V", "V", "V", "V"], "cartesian_positions_angstrom": [[0.339, 2.343, -16.178], [0.342, 6.576, -16.157], [-3.681, 5.174, -16.11], [-3.68, 9.424, -16.08], [-5.198, 7.204, -15.365], [-1.173, 4.496, -15.362], [-2.196, 7.328, -15.304], [1.874, 4.456, -15.333], [-3.706, 3.051, -14.573], [-1.634, 1.632, -14.54], [-7.693, 5.895, -14.501], [-5.673, 4.443, -14.399], [-0.22, 5.879, -13.74], [0.88, 2.931, -13.724], [-3.099, 6.054, -13.643], [-4.136, 8.694, -13.611], [-1.712, 3.813, -13.041], [2.238, 5.225, -12.983], [-5.673, 6.65, -12.841], [-1.502, 7.848, -12.747], [-4.095, 4.258, -12.198], [1.079, 7.47, -12.166], [-3.373, 10.539, -12.13], [-0.157, 1.69, -12.052], [0.3, 4.185, -11.684], [-1.978, 7.092, -10.304], [-6.03, 7.26, -10.241], [-4.034, 5.719, -10.09], [2.05, 7.069, -9.906], [-3.867, 11.372, -9.794], [-0.044, 5.676, -9.775], [-1.97, 8.405, -8.145], [-6.013, 8.477, -8.072], [-2.054, 2.891, -7.971], [-4.06, 4.271, -8.081], [-3.976, 9.823, -7.979], [0.002, 4.178, -7.912], [-4.015, 5.667, -6.022], [-2.007, 7.089, -6.022], [4.015, 5.667, -6.022], [-6.022, 7.089, -6.022], [0.0, 5.667, -6.022], [-2.007, 1.422, -6.022], [-2.007, 8.5, -4.015], [2.007, 2.833, -4.015], [-2.007, 2.833, -4.015], [-4.015, 4.245, -4.015], [-4.015, 9.911, -4.015], [0.0, 4.245, -4.015], [-4.015, 5.667, -2.007], [-2.007, 7.089, -2.007], [4.015, 5.667, -2.007], [-6.022, 7.089, -2.007], [0.0, 5.667, -2.007], [-2.007, 1.422, -2.007], [-2.007, 8.5, 0.0], [-6.022, 8.5, 0.0], [-2.007, 2.833, 0.0], [-4.015, 4.245, 0.0], [-4.015, 9.911, 0.0], [0.0, 4.245, 0.0], [-4.015, 5.667, 2.007], [-2.007, 7.089, 2.007], [4.015, 5.667, 2.007], [-6.022, 7.089, 2.007], [0.0, 5.667, 2.007], [-2.007, 1.422, 2.007], [-2.007, 8.5, 4.015], [-6.022, 8.5, 4.015], [-2.007, 2.833, 4.015], [-4.015, 4.245, 4.015], [-4.015, 9.911, 4.015], [0.0, 4.245, 4.015], [-4.015, 5.667, 6.022], [-2.007, 7.089, 6.022], [4.015, 5.667, 6.022], [-6.022, 7.089, 6.022], [0.0, 5.667, 6.022], [-2.007, 1.422, 6.022], [-3.966, 9.828, 7.928], [-0.011, 4.28, 8.037], [-4.046, 4.221, 8.066], [-2.018, 2.878, 7.992], [-6.042, 8.516, 8.028], [-1.968, 8.376, 8.149], [-4.0, 11.533, 9.586], [-0.085, 5.794, 9.979], [-4.008, 5.572, 10.101], [1.961, 7.153, 10.041], [-5.927, 7.214, 10.192], [-2.118, 7.123, 10.396], [-4.072, 9.91, 11.457], [0.24, 3.84, 11.461], [0.095, 1.257, 11.978], [-6.012, 5.59, 12.189], [-4.013, 4.133, 12.285], [-2.001, 2.65, 12.286], [-5.678, 8.393, 12.593], [1.623, 5.516, 12.775], [-2.526, 8.374, 12.74], [-1.356, 5.608, 12.806], [-3.926, 6.351, 13.581], [-0.005, 7.647, 13.63], [-4.028, 10.519, 13.798], [-0.039, 3.392, 13.812], [-6.489, 6.952, 14.428], [-1.507, 9.781, 14.445], [-2.481, 4.249, 14.475], [2.509, 6.923, 14.487], [-4.021, 8.35, 15.207], [0.028, 5.589, 15.237], [1.98, 4.11, 15.247], [-1.97, 6.989, 15.27], [-4.504, 5.572, 16.062], [-3.489, 2.742, 16.076], [-7.493, 5.561, 16.122], [-0.503, 2.693, 16.146], [-1.998, 9.109, 16.891], [2.015, 6.24, 16.919], [-6.008, 7.69, 16.913], [-1.983, 4.856, 16.906], [-4.499, 9.799, 17.719], [-0.488, 6.982, 17.714], [-3.49, 6.984, 17.711], [0.509, 4.146, 17.744], [-4.002, 4.145, 18.517], [0.008, 1.301, 18.567], [-6.0, 5.562, 18.538], [-2.005, 2.718, 18.549], [-5.512, 8.386, 19.36], [-1.493, 5.557, 19.35], [-2.49, 8.401, 19.349], [1.511, 5.547, 19.354], [-3.999, 6.27, 20.162], [0.006, 3.431, 20.183], [-4.002, 10.52, 20.173], [0.015, 7.685, 20.165], [-6.495, 6.989, 20.986], [-2.501, 4.145, 20.977], [-1.505, 9.803, 20.966], [2.525, 6.976, 21.038], [-1.988, 6.976, 21.786], [2.02, 4.15, 21.803], [-4.008, 8.402, 21.8], [0.021, 5.561, 21.804], [-3.494, 11.213, 22.65], [0.497, 8.406, 22.615], [-4.495, 5.592, 22.62], [-0.483, 2.713, 22.654]]}, "structure_relaxed_in_r2scan": {"lattice_angstrom": [[4.015, 5.667, 0.0], [-8.029, 5.667, 0.0], [-2.319, 2.515, 39.586]], "species": ["Rh", "Rh", "Rh", "Rh", "V", "V", "V", "V", "V", "V", "V", "V", "V", "V", "V", "Al", "Rh", "Rh", "Rh", "Rh", "As", "Al", "As", "V", "As", "As", "As", "Ga", "As", "Ga", "Ga", "Al", "Al", "Al", "As", "As", "As", "Ga", "As", "Ga", "As", "Ga", "As", "Al", "Al", "Al", "As", "As", "As", "Ga", "As", "Ga", "As", "Ga", "As", "Al", "Al", "Al", "As", "As", "As", "Ga", "As", "Ga", "As", "Ga", "As", "Al", "Al", "Al", "As", "As", "As", "Ga", "As", "Ga", "As", "Ga", "As", "As", "As", "As", "Al", "Al", "Al", "Ga", "Ga", "Ga", "As", "As", "As", "As", "As", "V", "V", "As", "Al", "V", "V", "V", "V", "Rh", "Rh", "Rh", "Rh", "V", "V", "V", "V", "V", "V", "V", "V", "V", "V", "V", "V", "Rh", "Rh", "Rh", "Rh", "V", "V", "V", "V", "V", "V", "V", "V", "V", "V", "V", "V", "Rh", "Rh", "Rh", "Rh", "V", "V", "V", "V", "V", "V", "V", "V", "V", "V", "V", "V"], "cartesian_positions_angstrom": [[0.33, 2.333, -16.171], [0.317, 6.602, -16.158], [-3.691, 5.185, -16.09], [-3.686, 9.417, -16.074], [-5.228, 7.197, -15.393], [-1.182, 4.495, -15.386], [-2.167, 7.355, -15.29], [1.868, 4.473, -15.349], [-3.678, 3.054, -14.534], [-1.655, 1.665, -14.559], [-7.721, 5.917, -14.497], [-5.694, 4.483, -14.372], [-0.2, 5.879, -13.735], [0.854, 2.98, -13.738], [-3.074, 6.031, -13.641], [-4.186, 8.657, -13.589], [-1.656, 3.807, -13.074], [2.253, 5.233, -13.056], [-5.714, 6.672, -12.85], [-1.496, 7.836, -12.746], [-4.091, 4.292, -12.194], [1.119, 7.487, -12.174], [-3.378, 10.486, -12.137], [-0.105, 1.716, -12.063], [0.308, 4.24, -11.66], [-1.99, 7.102, -10.285], [-6.026, 7.233, -10.217], [-4.028, 5.719, -10.073], [2.029, 7.063, -9.903], [-3.895, 11.36, -9.815], [-0.061, 5.692, -9.757], [-1.979, 8.411, -8.149], [-6.016, 8.476, -8.082], [-2.047, 2.883, -7.984], [-4.054, 4.263, -8.056], [-3.984, 9.831, -7.969], [0.001, 4.18, -7.9], [-4.015, 5.667, -6.022], [-2.007, 7.089, -6.022], [4.015, 5.667, -6.022], [-6.022, 7.089, -6.022], [0.0, 5.667, -6.022], [-2.007, 1.422, -6.022], [-2.007, 8.5, -4.015], [2.007, 2.833, -4.015], [-2.007, 2.833, -4.015], [-4.015, 4.245, -4.015], [-4.015, 9.911, -4.015], [0.0, 4.245, -4.015], [-4.015, 5.667, -2.007], [-2.007, 7.089, -2.007], [4.015, 5.667, -2.007], [-6.022, 7.089, -2.007], [0.0, 5.667, -2.007], [-2.007, 1.422, -2.007], [-2.007, 8.5, 0.0], [-6.022, 8.5, 0.0], [-2.007, 2.833, 0.0], [-4.015, 4.245, 0.0], [-4.015, 9.911, 0.0], [0.0, 4.245, 0.0], [-4.015, 5.667, 2.007], [-2.007, 7.089, 2.007], [4.015, 5.667, 2.007], [-6.022, 7.089, 2.007], [0.0, 5.667, 2.007], [-2.007, 1.422, 2.007], [-2.007, 8.5, 4.015], [-6.022, 8.5, 4.015], [-2.007, 2.833, 4.015], [-4.015, 4.245, 4.015], [-4.015, 9.911, 4.015], [0.0, 4.245, 4.015], [-4.015, 5.667, 6.022], [-2.007, 7.089, 6.022], [4.015, 5.667, 6.022], [-6.022, 7.089, 6.022], [0.0, 5.667, 6.022], [-2.007, 1.422, 6.022], [-3.964, 9.827, 7.915], [0.003, 4.284, 8.01], [-4.044, 4.231, 8.05], [-2.006, 2.888, 7.995], [-6.034, 8.509, 8.034], [-1.966, 8.377, 8.158], [-4.015, 11.502, 9.609], [-0.062, 5.801, 9.95], [-3.997, 5.596, 10.102], [1.98, 7.173, 10.013], [-5.965, 7.218, 10.165], [-2.09, 7.131, 10.37], [-4.059, 9.931, 11.5], [0.238, 3.896, 11.475], [0.096, 1.294, 11.975], [-5.958, 5.666, 12.213], [-3.994, 4.124, 12.274], [-2.054, 2.58, 12.312], [-5.702, 8.372, 12.56], [1.728, 5.422, 12.893], [-2.513, 8.401, 12.804], [-1.425, 5.555, 12.874], [-3.964, 6.347, 13.639], [-0.012, 7.599, 13.694], [-3.966, 10.538, 13.831], [-0.059, 3.402, 13.817], [-6.518, 6.984, 14.49], [-1.475, 9.762, 14.47], [-2.497, 4.226, 14.522], [2.525, 6.946, 14.547], [-4.003, 8.376, 15.232], [-0.011, 5.603, 15.278], [1.966, 4.124, 15.287], [-1.996, 6.989, 15.293], [-4.504, 5.582, 16.094], [-3.517, 2.727, 16.126], [-7.504, 5.556, 16.159], [-0.529, 2.704, 16.162], [-1.992, 9.11, 16.919], [2.005, 6.244, 16.953], [-6.014, 7.694, 16.938], [-1.997, 4.85, 16.937], [-4.506, 9.792, 17.754], [-0.504, 6.967, 17.75], [-3.497, 6.988, 17.727], [0.514, 4.142, 17.764], [-4.008, 4.148, 18.558], [0.002, 1.302, 18.582], [-6.012, 5.566, 18.563], [-2.005, 2.719, 18.574], [-5.514, 8.393, 19.387], [-1.499, 5.558, 19.379], [-2.496, 8.402, 19.37], [1.502, 5.542, 19.39], [-4.004, 6.274, 20.18], [-0.002, 3.423, 20.204], [-4.003, 10.525, 20.202], [0.005, 7.685, 20.193], [-6.502, 6.999, 21.011], [-2.505, 4.143, 20.996], [-1.504, 9.81, 20.978], [2.51, 6.959, 21.044], [-2.001, 6.975, 21.806], [2.018, 4.15, 21.835], [-4.001, 8.397, 21.824], [0.008, 5.559, 21.814], [-3.506, 11.245, 22.679], [0.508, 8.406, 22.631], [-4.517, 5.569, 22.635], [-0.496, 2.692, 22.664]]}}, {"contact_face": "(110)", "contact_strains_percent": [-2.3, -2.5], "area_angstrom2": 91.0, "formula": "Al24As52Ga24Rh25V72", "electron_barrier_eV": 1.01, "hole_barrier_eV": 0.73, "interface_energy_J_per_m2": 1.07, "rough_electron_barriers_at_the_semiconductors_upper_and_lower_faces_from_the_field_in_its_middle_eV": [1.11, 0.9], "k_mesh": [4, 2, 1], "largest_force_eV_per_angstrom": 0.053, "relaxation_settled": true, "thickest_mixed_layer_angstrom": 2.6, "contact_atoms": 97, "contact_atoms_over_3.6_angstrom_from_the_semiconductors": 56, "structure_from_the_learned_potential": {"lattice_angstrom": [[8.029, 0.0, 0.0], [0.0, 11.333, 0.0], [-0.91, 0.647, 38.514]], "species": ["Rh", "Rh", "Rh", "Rh", "Rh", "Rh", "V", "V", "V", "V", "V", "V", "As", "V", "V", "V", "V", "V", "V", "V", "V", "V", "V", "V", "As", "As", "As", "V", "Ga", "As", "As", "As", "As", "Ga", "Ga", "As", "Al", "Al", "As", "Al", "Al", "As", "As", "Ga", "As", "Ga", "As", "Ga", "As", "Ga", "As", "Al", "Al", "Al", "Al", "As", "As", "As", "As", "Ga", "As", "Ga", "As", "Ga", "As", "Ga", "As", "Al", "Al", "Al", "Al", "As", "As", "As", "As", "Ga", "As", "Ga", "As", "Ga", "As", "Ga", "As", "Al", "Al", "Al", "Al", "As", "As", "As", "As", "Ga", "As", "Ga", "As", "Ga", "As", "Ga", "As", "As", "As", "As", "As", "Al", "Al", "Al", "Al", "Ga", "Ga", "As", "Ga", "As", "As", "As", "Ga", "Al", "As", "As", "Al", "Al", "Ga", "Al", "Rh", "As", "As", "Rh", "Rh", "Rh", "Rh", "Rh", "Rh", "V", "V", "V", "V", "V", "V", "V", "V", "V", "V", "V", "V", "V", "V", "V", "V", "V", "V", "Rh", "Rh", "Rh", "Rh", "Rh", "Rh", "V", "V", "V", "V", "V", "V", "V", "V", "V", "V", "V", "V", "V", "V", "V", "V", "V", "V", "Rh", "Rh", "Rh", "Rh", "Rh", "Rh", "V", "V", "V", "V", "V", "V", "V", "V", "V", "V", "V", "V", "V", "V", "V", "V", "V", "V"], "cartesian_positions_angstrom": [[7.12, 9.424, -14.698], [5.917, 5.666, -14.644], [0.48, 1.896, -14.622], [3.223, 9.474, -14.594], [1.903, 5.709, -14.605], [4.6, 1.905, -14.541], [2.546, 0.558, -13.837], [7.957, 4.269, -13.808], [2.534, 3.297, -13.781], [5.264, 7.986, -13.669], [7.911, 7.031, -13.67], [5.176, 10.87, -13.548], [1.075, 9.241, -13.244], [7.903, 11.331, -13.036], [3.929, 5.666, -12.999], [5.297, 3.769, -12.891], [6.54, 1.772, -12.658], [2.684, 7.565, -12.626], [6.53, 6.084, -12.07], [1.214, 2.227, -12.057], [6.764, 8.895, -12.035], [1.379, 5.354, -11.991], [3.933, 1.461, -11.907], [2.437, 10.788, -11.8], [4.37, 9.28, -11.709], [7.427, 3.812, -11.441], [3.214, 3.77, -11.418], [4.118, 5.814, -10.541], [7.802, 11.192, -10.474], [2.124, 7.143, -10.18], [5.873, 1.436, -10.114], [6.073, 7.321, -10.019], [1.988, 1.273, -9.93], [4.116, 11.118, -9.825], [8.01, 5.78, -9.775], [4.027, 4.432, -8.217], [1.917, 8.474, -8.059], [5.937, 2.882, -8.044], [0.007, 10.014, -8.136], [2.118, 2.881, -7.983], [6.111, 8.561, -7.928], [0.01, 4.183, -7.954], [3.998, 9.775, -7.881], [8.029, 0.0, -6.022], [6.022, 7.089, -6.022], [8.029, 5.667, -6.022], [6.022, 1.422, -6.022], [4.015, 0.0, -6.022], [2.007, 7.089, -6.022], [4.015, 5.667, -6.022], [2.007, 1.422, -6.022], [6.022, 8.5, -4.015], [6.022, 2.833, -4.015], [2.007, 8.5, -4.015], [2.007, 2.833, -4.015], [8.029, 9.911, -4.015], [8.029, 4.245, -4.015], [4.015, 9.911, -4.015], [4.015, 4.245, -4.015], [8.029, 0.0, -2.007], [6.022, 7.089, -2.007], [8.029, 5.667, -2.007], [6.022, 1.422, -2.007], [4.015, 0.0, -2.007], [2.007, 7.089, -2.007], [4.015, 5.667, -2.007], [2.007, 1.422, -2.007], [6.022, 8.5, 0.0], [6.022, 2.833, 0.0], [2.007, 8.5, 0.0], [2.007, 2.833, 0.0], [8.029, 9.911, 0.0], [8.029, 4.245, 0.0], [4.015, 9.911, 0.0], [4.015, 4.245, 0.0], [8.029, 0.0, 2.007], [6.022, 7.089, 2.007], [8.029, 5.667, 2.007], [6.022, 1.422, 2.007], [4.015, 0.0, 2.007], [2.007, 7.089, 2.007], [4.015, 5.667, 2.007], [2.007, 1.422, 2.007], [6.022, 8.5, 4.015], [6.022, 2.833, 4.015], [2.007, 8.5, 4.015], [2.007, 2.833, 4.015], [8.029, 9.911, 4.015], [8.029, 4.245, 4.015], [4.015, 9.911, 4.015], [4.015, 4.245, 4.015], [8.029, 0.0, 6.022], [6.022, 7.089, 6.022], [8.029, 5.667, 6.022], [6.022, 1.422, 6.022], [4.015, 0.0, 6.022], [2.007, 7.089, 6.022], [4.015, 5.667, 6.022], [2.007, 1.422, 6.022], [4.036, 4.191, 7.966], [0.009, 9.921, 8.038], [8.004, 4.234, 8.064], [4.013, 9.936, 8.067], [2.031, 8.55, 7.965], [2.0, 2.871, 8.003], [6.002, 8.533, 8.049], [6.029, 2.78, 8.05], [4.039, 5.692, 9.858], [0.085, 11.461, 9.954], [2.027, 7.061, 9.872], [8.014, 5.698, 10.038], [5.954, 1.27, 9.993], [5.995, 7.099, 10.06], [2.07, 1.577, 10.046], [3.823, 11.159, 10.237], [1.988, 8.137, 12.039], [4.169, 4.436, 12.068], [0.58, 10.234, 12.087], [5.807, 2.428, 12.102], [2.853, 1.779, 12.464], [0.233, 5.777, 12.563], [5.772, 6.976, 12.561], [3.093, 10.51, 12.603], [0.382, 3.016, 12.881], [5.398, 9.63, 12.932], [7.767, 8.245, 13.524], [6.241, 4.491, 13.531], [2.265, 4.434, 13.618], [4.969, 0.735, 13.714], [0.954, 0.662, 13.752], [3.706, 8.042, 13.759], [4.29, 5.807, 14.451], [4.294, 2.985, 14.483], [7.016, 10.571, 14.538], [1.691, 9.618, 14.534], [1.59, 6.768, 14.519], [6.969, 2.073, 14.622], [7.002, 6.327, 15.259], [0.23, 4.428, 15.289], [2.95, 0.638, 15.338], [1.644, 2.565, 15.36], [5.751, 8.224, 15.352], [4.32, 10.071, 15.38], [5.639, 3.937, 16.148], [0.303, 8.68, 16.178], [2.972, 4.904, 16.178], [5.651, 1.102, 16.255], [0.296, 11.504, 16.259], [2.959, 7.71, 16.244], [2.302, 10.086, 17.083], [4.996, 6.311, 17.01], [7.662, 2.543, 17.102], [6.328, 10.094, 17.094], [0.943, 6.294, 17.056], [3.651, 2.538, 17.054], [4.315, 11.511, 17.912], [7.001, 7.729, 17.9], [1.642, 3.963, 17.906], [4.307, 8.655, 17.906], [6.971, 4.89, 17.902], [1.642, 1.123, 17.92], [2.977, 6.306, 18.756], [5.646, 2.535, 18.784], [0.3, 10.09, 18.784], [1.629, 8.193, 18.768], [4.315, 4.422, 18.754], [6.99, 0.652, 18.798], [2.962, 10.556, 19.641], [5.641, 6.773, 19.599], [0.298, 3.012, 19.646], [5.644, 9.614, 19.63], [0.307, 5.844, 19.626], [2.983, 2.07, 19.625], [7.65, 8.199, 20.464], [2.311, 4.421, 20.474], [4.971, 0.637, 20.488], [3.638, 8.201, 20.473], [6.321, 4.425, 20.485], [0.98, 0.659, 20.481], [1.639, 9.613, 21.347], [4.315, 5.842, 21.317], [6.974, 2.06, 21.356], [1.642, 6.783, 21.335], [4.31, 3.013, 21.368], [6.991, 10.567, 21.336], [0.31, 4.445, 22.191], [2.995, 0.666, 22.211], [5.635, 8.181, 22.173], [6.998, 6.315, 22.178], [1.644, 2.538, 22.222], [4.274, 10.094, 22.24], [0.287, 8.637, 23.005], [2.975, 4.89, 23.029], [5.602, 1.118, 23.074], [2.987, 7.748, 23.068], [5.655, 3.957, 23.052], [0.268, 11.492, 22.971]]}, "structure_relaxed_in_r2scan": {"lattice_angstrom": [[8.029, 0.0, 0.0], [0.0, 11.333, 0.0], [-0.877, 0.661, 38.518]], "species": ["Rh", "Rh", "Rh", "Rh", "Rh", "Rh", "V", "V", "V", "V", "V", "V", "As", "V", "V", "V", "V", "V", "V", "V", "V", "V", "V", "V", "As", "As", "As", "V", "Ga", "As", "As", "As", "As", "Ga", "Ga", "As", "Al", "Al", "As", "Al", "Al", "As", "As", "Ga", "As", "Ga", "As", "Ga", "As", "Ga", "As", "Al", "Al", "Al", "Al", "As", "As", "As", "As", "Ga", "As", "Ga", "As", "Ga", "As", "Ga", "As", "Al", "Al", "Al", "Al", "As", "As", "As", "As", "Ga", "As", "Ga", "As", "Ga", "As", "Ga", "As", "Al", "Al", "Al", "Al", "As", "As", "As", "As", "Ga", "As", "Ga", "As", "Ga", "As", "Ga", "As", "As", "As", "As", "As", "Al", "Al", "Al", "Al", "Ga", "Ga", "As", "Ga", "As", "As", "As", "Ga", "Al", "As", "As", "Al", "Al", "Ga", "Al", "Rh", "As", "As", "Rh", "Rh", "Rh", "Rh", "Rh", "Rh", "V", "V", "V", "V", "V", "V", "V", "V", "V", "V", "V", "V", "V", "V", "V", "V", "V", "V", "Rh", "Rh", "Rh", "Rh", "Rh", "Rh", "V", "V", "V", "V", "V", "V", "V", "V", "V", "V", "V", "V", "V", "V", "V", "V", "V", "V", "Rh", "Rh", "Rh", "Rh", "Rh", "Rh", "V", "V", "V", "V", "V", "V", "V", "V", "V", "V", "V", "V", "V", "V", "V", "V", "V", "V"], "cartesian_positions_angstrom": [[7.12, 9.403, -14.678], [5.905, 5.636, -14.631], [0.462, 1.889, -14.642], [3.192, 9.466, -14.595], [1.865, 5.678, -14.626], [4.529, 1.884, -14.556], [2.46, 0.553, -13.808], [7.902, 4.221, -13.822], [2.516, 3.307, -13.761], [5.245, 7.935, -13.691], [7.938, 7.026, -13.66], [5.129, 10.898, -13.562], [1.067, 9.257, -13.159], [7.829, 11.321, -13.038], [3.901, 5.66, -12.998], [5.25, 3.737, -12.881], [6.525, 1.79, -12.674], [2.685, 7.558, -12.637], [6.546, 6.133, -12.065], [1.184, 2.225, -12.05], [6.745, 8.905, -12.058], [1.331, 5.354, -12.016], [3.909, 1.457, -11.906], [2.47, 10.828, -11.78], [4.369, 9.285, -11.759], [7.387, 3.833, -11.42], [3.167, 3.79, -11.391], [4.225, 5.781, -10.566], [7.764, 11.168, -10.452], [2.189, 7.084, -10.212], [5.847, 1.431, -10.118], [6.091, 7.394, -10.017], [1.97, 1.247, -9.909], [4.094, 11.119, -9.8], [8.032, 5.818, -9.772], [4.037, 4.434, -8.199], [1.931, 8.439, -8.093], [5.933, 2.874, -8.06], [0.034, 10.025, -8.132], [2.127, 2.887, -7.998], [6.13, 8.577, -7.914], [0.011, 4.195, -7.966], [4.002, 9.762, -7.873], [8.029, 0.0, -6.022], [6.022, 7.089, -6.022], [8.029, 5.667, -6.022], [6.022, 1.422, -6.022], [4.015, 0.0, -6.022], [2.007, 7.089, -6.022], [4.015, 5.667, -6.022], [2.007, 1.422, -6.022], [6.022, 8.5, -4.015], [6.022, 2.833, -4.015], [2.007, 8.5, -4.015], [2.007, 2.833, -4.015], [8.029, 9.911, -4.015], [8.029, 4.245, -4.015], [4.015, 9.911, -4.015], [4.015, 4.245, -4.015], [8.029, 0.0, -2.007], [6.022, 7.089, -2.007], [8.029, 5.667, -2.007], [6.022, 1.422, -2.007], [4.015, 0.0, -2.007], [2.007, 7.089, -2.007], [4.015, 5.667, -2.007], [2.007, 1.422, -2.007], [6.022, 8.5, 0.0], [6.022, 2.833, 0.0], [2.007, 8.5, 0.0], [2.007, 2.833, 0.0], [8.029, 9.911, 0.0], [8.029, 4.245, 0.0], [4.015, 9.911, 0.0], [4.015, 4.245, 0.0], [8.029, 0.0, 2.007], [6.022, 7.089, 2.007], [8.029, 5.667, 2.007], [6.022, 1.422, 2.007], [4.015, 0.0, 2.007], [2.007, 7.089, 2.007], [4.015, 5.667, 2.007], [2.007, 1.422, 2.007], [6.022, 8.5, 4.015], [6.022, 2.833, 4.015], [2.007, 8.5, 4.015], [2.007, 2.833, 4.015], [8.029, 9.911, 4.015], [8.029, 4.245, 4.015], [4.015, 9.911, 4.015], [4.015, 4.245, 4.015], [8.029, 0.0, 6.022], [6.022, 7.089, 6.022], [8.029, 5.667, 6.022], [6.022, 1.422, 6.022], [4.015, 0.0, 6.022], [2.007, 7.089, 6.022], [4.015, 5.667, 6.022], [2.007, 1.422, 6.022], [4.035, 4.19, 7.965], [0.008, 9.928, 8.037], [8.014, 4.238, 8.058], [4.02, 9.946, 8.063], [2.036, 8.557, 7.966], [2.001, 2.858, 8.015], [6.005, 8.529, 8.053], [6.038, 2.787, 8.044], [4.04, 5.683, 9.856], [0.085, 11.472, 9.949], [2.025, 7.061, 9.87], [8.019, 5.673, 10.058], [5.953, 1.293, 9.989], [5.999, 7.097, 10.062], [2.077, 1.57, 10.068], [3.838, 11.164, 10.24], [2.002, 8.149, 12.022], [4.173, 4.47, 12.098], [0.582, 10.219, 12.072], [5.773, 2.448, 12.1], [2.824, 1.783, 12.512], [0.23, 5.766, 12.564], [5.81, 7.006, 12.569], [3.099, 10.547, 12.644], [0.39, 3.014, 12.927], [5.383, 9.645, 12.876], [7.817, 8.214, 13.6], [6.246, 4.457, 13.586], [2.266, 4.458, 13.66], [4.998, 0.764, 13.758], [0.919, 0.622, 13.785], [3.68, 8.052, 13.784], [4.321, 5.854, 14.422], [4.255, 2.966, 14.478], [7.009, 10.559, 14.482], [1.703, 9.622, 14.526], [1.603, 6.748, 14.51], [6.959, 2.057, 14.61], [6.995, 6.335, 15.263], [0.238, 4.433, 15.305], [2.94, 0.641, 15.338], [1.638, 2.552, 15.351], [5.75, 8.228, 15.346], [4.335, 10.075, 15.363], [5.626, 3.956, 16.169], [0.303, 8.678, 16.229], [2.964, 4.89, 16.193], [5.651, 1.103, 16.269], [0.281, 11.495, 16.251], [2.968, 7.723, 16.235], [2.306, 10.095, 17.074], [4.996, 6.313, 17.011], [7.655, 2.542, 17.083], [6.33, 10.087, 17.08], [0.954, 6.307, 17.045], [3.642, 2.538, 17.047], [4.301, 11.508, 17.918], [6.99, 7.721, 17.91], [1.63, 3.961, 17.919], [4.31, 8.666, 17.92], [6.985, 4.89, 17.894], [1.637, 1.122, 17.92], [2.976, 6.312, 18.761], [5.644, 2.541, 18.779], [0.307, 10.086, 18.789], [1.634, 8.199, 18.771], [4.317, 4.429, 18.752], [6.991, 0.65, 18.795], [2.971, 10.559, 19.652], [5.647, 6.778, 19.614], [0.303, 3.012, 19.639], [5.638, 9.613, 19.624], [0.298, 5.845, 19.619], [2.972, 2.074, 19.624], [7.654, 8.194, 20.48], [2.314, 4.429, 20.484], [4.977, 0.645, 20.491], [3.643, 8.201, 20.488], [6.318, 4.425, 20.485], [0.969, 0.645, 20.5], [1.648, 9.623, 21.376], [4.317, 5.843, 21.348], [6.973, 2.054, 21.361], [1.649, 6.798, 21.344], [4.31, 3.012, 21.362], [6.978, 10.549, 21.327], [0.308, 4.443, 22.193], [2.998, 0.675, 22.227], [5.635, 8.181, 22.213], [6.996, 6.308, 22.194], [1.641, 2.544, 22.214], [4.293, 10.096, 22.261], [0.292, 8.654, 23.019], [2.986, 4.903, 23.04], [5.617, 1.126, 23.09], [2.963, 7.741, 23.084], [5.642, 3.929, 23.036], [0.251, 11.472, 22.982]]}}], "notes_on_the_results": {"notes": ["in cells 1 and 2 the two interfaces together are rich in the semiconductor's anions, as the search could choose among a face's endings and add atoms; a real contact with fewer to draw on could have another barrier", "in all of its cells the two crystals have mixed, so the interface isn't abrupt: the barrier there is that of the mixed layer found, and not of the contact's own crystal and face, and the interface energy includes the heat of that reaction, as far as this thin cell and short search let it go", "the search could add or remove atoms at the chemical potentials given, as if from a reservoir, and the interface energy includes what that gained; had the two crystals been their only source, with pure elements left over or the alloy's proportions shifted, the same cells would give 1.29 J/m², or less if those elements reacted in turn"]}, "run_times": ["structure search with the learned potential PET-MAD, 2 runs (149 to 197 atoms): 881 to 1,263 s each on 16 vCPUs (AMD EPYC).", "r²SCAN relaxation in our DFT code, 2 runs (149 to 197 atoms): 390 to 428 s each on 16 vCPUs (AMD EPYC, Intel Xeon).", "r²SCAN single point in our DFT code (149 atoms): 609 s on 60 vCPUs (Intel Xeon).", "r²SCAN single point in our DFT code (197 atoms): 154 s on 60 vCPUs (Intel Xeon)."]}